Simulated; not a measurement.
{"material": "amorphous Nb₀.₉B₀.₁O₂.₄ on SiGe", "family": "amorphous insulators on silicon, germanium and other cubic channels", "design": {"channel": "SiGe", "host": "Nb", "guest": "B", "share": 0.1, "nitrogen": 0}, "what": "one periodic stack of amorphous Nb₀.₉B₀.₁O₂.₄ and SiGe(001), with two interfaces", "formula": "Nb31B3Ge44O98Si44", "method": "A stack is periodic, with two abrupt interfaces on SiGe(001), and has no native oxide, interlayer, hydrogen or fixed charge. The insulator has just enough extra anions to take the electrons of the faces' cut bonds. The channel is an unstrained, ordered cell of eight atoms, and not a random alloy. The insulator was melted and quenched between the faces by the learned potential PET-MAD, with every mass set to 25 u, under restraints that keep the channel whole, its back bonds free of anions, the anions apart and the film unpolarised. Then r²SCAN relaxed it for up to about eight steps at one k-point, with the channel's inner planes held, and lined up the two sides by the potentials at their atoms. The insulator's edges are medians over 6 cells of the glass alone, which PET-MAD quenched and r²SCAN relaxed. They are from PBE0 with 1/ε∞ of exact exchange, in one snapshot of PET-MAD's zero-point and 300 K vibrations. The channel's edges are HSE06's at r²SCAN's lattice, with the valence edge raised as spin–orbit coupling raises r²SCAN's. The code is our DFT code, but for the channel's lattice and spin–orbit shift and the glass's ε∞, which are VASP's.", "check_against_measurements": {"summary": "This method failed its check, against internal photoemission from one group on 12 channels and photoemission from seven groups on silicon. Between channels, a change in the insulator's conduction edge over the channel's valence edge was 0.68 eV off (root mean square), where 0.5 was allowed and predicting no change gives 0.70. A change of insulator was 0.69 eV off for electrons, against 0.64, and 0.87 for holes, against 0.92. Without silica, both were about twice as far off as predicting no change. Against internal photoemission, the conduction edges of insulators other than silica lay 0.5 eV too low on silicon, on average, and 0.5 eV too high on germanium. Barriers for holes were 0.7 eV too high on average, and Al₂O₃'s and HfO₂'s on silicon 0.9 to 2.3 eV too high. Nine of the alloy channels weren't compared, SiGe among them. The channel's gap, which the barrier for electrons subtracts, is unchecked, as are the density, the permittivity and the bonds.", "properties": {}}, "caveats": ["The potential feels no long-range field, and it sets where the ions near the interface end up, and so the interface's dipole. Melting eight pairs again in r²SCAN moved their mean barriers by up to 0.7 eV, and the standard errors leave that out.", "A stack has a gap if r²SCAN gives it over 0.3 eV at its one k-point. The others are averaged in, and the mean is unsound if they are the majority.", "By our own rule, a cell is partly crystallised if its cations' strongest Bragg peak is over half a perfect crystal's. Glassy ones have 0.15 to 0.4 of it, and some lie between.", "The hybrid's gaps of these glasses can miss those of real films by about 2 eV either way. Silica's is 9.9 eV against a measured 8.9 (Afanas'ev and Stesmans, 2000)."], "this_stack": {"electron_barrier_ev": 1.111, "hole_barrier_ev": 3.338, "r2scan_gap_at_one_k_point_ev": 0.641}, "mean_of_all_stacks": {"electron_barrier_ev": null, "hole_barrier_ev": null, "percent_with_a_gap": 40.0}, "partly_crystallised": false, "strongest_bragg_peak_of_the_cations": 0.213, "mean_atom_of_the_channel_faces": {"bonds_to_insulator_anions": 1.938, "bonds_to_insulator_cations": 0.0, "bonds_along_the_face": 0.0, "share_with_under_four_bonds": 0.062}, "largest_force_left_ev_angstrom": 0.192, "quench_ps": 13.8, "structure_from_learned_potential": {"lattice_angstrom": [[11.106, 0.0, 0.0], [0.0, 11.106, 0.0], [0.0, 0.0, 35.512]], "sites_fractional": [["Si", 0.996, 0.9804, 0.3968], ["Ge", 0.272, 0.2749, 0.3911], ["Si", 0.9785, 0.4695, 0.3924], ["Ge", 0.2804, 0.7814, 0.3916], ["Si", 0.4933, 0.9895, 0.3959], ["Ge", 0.7704, 0.2627, 0.3851], ["Si", 0.4974, 0.4691, 0.3927], ["Ge", 0.7791, 0.7817, 0.3902], ["Si", 0.1221, 0.377, 0.3522], ["Ge", 0.3856, 0.1249, 0.3545], ["Si", 0.124, 0.8788, 0.353], ["Ge", 0.3934, 0.625, 0.3562], ["Si", 0.6244, 0.3738, 0.3488], ["Ge", 0.8945, 0.1156, 0.3526], ["Si", 0.6258, 0.8848, 0.3534], ["Ge", 0.8868, 0.6247, 0.3538], ["Si", 0.0065, 0.2493, 0.3129], ["Ge", 0.2503, 0.0051, 0.3144], ["Si", 0.0076, 0.7493, 0.3136], ["Ge", 0.2506, 0.5075, 0.3152], ["Si", 0.5027, 0.2474, 0.3124], ["Ge", 0.7506, 0.0064, 0.3134], ["Si", 0.5085, 0.7533, 0.3143], ["Ge", 0.7502, 0.507, 0.3133], ["Si", 0.1223, 0.125, 0.2737], ["Ge", 0.3778, 0.375, 0.2737], ["Si", 0.1223, 0.625, 0.2737], ["Ge", 0.3778, 0.875, 0.2737], ["Si", 0.6223, 0.125, 0.2737], ["Ge", 0.8778, 0.375, 0.2737], ["Si", 0.6223, 0.625, 0.2737], ["Ge", 0.8778, 0.875, 0.2737], ["Si", 0.0027, 0.0, 0.2346], ["Ge", 0.2472, 0.25, 0.2346], ["Si", 0.0027, 0.5, 0.2346], ["Ge", 0.2472, 0.75, 0.2346], ["Si", 0.5027, 0.0, 0.2346], ["Ge", 0.7472, 0.25, 0.2346], ["Si", 0.5027, 0.5, 0.2346], ["Ge", 0.7472, 0.75, 0.2346], ["Si", 0.1223, 0.375, 0.1955], ["Ge", 0.3778, 0.125, 0.1955], ["Si", 0.1223, 0.875, 0.1955], ["Ge", 0.3778, 0.625, 0.1955], ["Si", 0.6223, 0.375, 0.1955], ["Ge", 0.8778, 0.125, 0.1955], ["Si", 0.6223, 0.875, 0.1955], ["Ge", 0.8778, 0.625, 0.1955], ["Si", 0.0027, 0.25, 0.1564], ["Ge", 0.2472, 0.0, 0.1564], ["Si", 0.0027, 0.75, 0.1564], ["Ge", 0.2472, 0.5, 0.1564], ["Si", 0.5027, 0.25, 0.1564], ["Ge", 0.7472, 0.0, 0.1564], ["Si", 0.5027, 0.75, 0.1564], ["Ge", 0.7472, 0.5, 0.1564], ["Si", 0.1223, 0.125, 0.1173], ["Ge", 0.3778, 0.375, 0.1173], ["Si", 0.1223, 0.625, 0.1173], ["Ge", 0.3778, 0.875, 0.1173], ["Si", 0.6223, 0.125, 0.1173], ["Ge", 0.8778, 0.375, 0.1173], ["Si", 0.6223, 0.625, 0.1173], ["Ge", 0.8778, 0.875, 0.1173], ["Si", 0.0063, 0.0013, 0.0785], ["Ge", 0.2486, 0.2452, 0.0757], ["Si", 0.003, 0.5043, 0.0768], ["Ge", 0.2429, 0.7495, 0.0773], ["Si", 0.4979, 0.0029, 0.0791], ["Ge", 0.7402, 0.2569, 0.0803], ["Si", 0.5029, 0.4995, 0.0766], ["Ge", 0.7469, 0.7454, 0.0782], ["Si", 0.1187, 0.3719, 0.0385], ["Ge", 0.3834, 0.12, 0.035], ["Si", 0.1111, 0.8693, 0.0369], ["Ge", 0.3821, 0.6311, 0.039], ["Si", 0.6206, 0.3709, 0.0364], ["Ge", 0.8803, 0.1385, 0.0461], ["Si", 0.6127, 0.8704, 0.0431], ["Ge", 0.883, 0.6366, 0.0362], ["Si", 0.9641, 0.277, 0.0026], ["Ge", 0.2656, 0.9646, 0.9993], ["Si", 0.9525, 0.7991, 0.9938], ["Ge", 0.2426, 0.5099, 0.0033], ["Si", 0.5482, 0.2056, 0.9977], ["Ge", 0.75, 0.0029, 0.0141], ["Si", 0.4863, 0.7712, 0.9989], ["Ge", 0.7649, 0.4918, 0.9997], ["O", 0.0706, 0.0485, 0.4264], ["O", 0.259, 0.189, 0.7029], ["O", 0.3874, 0.3821, 0.4042], ["Nb", 0.9574, 0.3845, 0.6737], ["O", 0.7463, 0.0842, 0.8775], ["O", 0.9554, 0.2326, 0.6777], ["O", 0.5507, 0.8787, 0.7188], ["O", 0.1143, 0.329, 0.7654], ["Nb", 0.3471, 0.317, 0.9376], ["O", 0.1721, 0.1426, 0.8875], ["O", 0.9145, 0.4162, 0.7321], ["O", 0.6116, 0.6919, 0.6767], ["Nb", 0.9466, 0.6761, 0.8349], ["O", 0.9872, 0.7531, 0.9523], ["O", 0.5506, 0.4729, 0.7897], ["O", 0.4386, 0.2859, 0.65], ["O", 0.842, 0.8248, 0.8582], ["O", 0.7222, 0.562, 0.9561], ["O", 0.2857, 0.421, 0.726], ["O", 0.1852, 0.9942, 0.9569], ["O", 0.7829, 0.633, 0.8267], ["O", 0.0238, 0.5666, 0.802], ["O", 0.392, 0.8897, 0.4076], ["O", 0.495, 0.2549, 0.958], ["O", 0.0081, 0.175, 0.9737], ["Nb", 0.6109, 0.0568, 0.8442], ["O", 0.7216, 0.0818, 0.7337], ["Nb", 0.9444, 0.3495, 0.5693], ["O", 0.3821, 0.8618, 0.9837], ["O", 0.0004, 0.3462, 0.8362], ["O", 0.1238, 0.4324, 0.6804], ["Nb", 0.4822, 0.5742, 0.6652], ["O", 0.6767, 0.7088, 0.9089], ["O", 0.2155, 0.6732, 0.9113], ["O", 0.717, 0.7336, 0.4336], ["O", 0.9034, 0.188, 0.7762], ["O", 0.2259, 0.1494, 0.627], ["O", 0.3268, 0.466, 0.9621], ["Nb", 0.1601, 0.2559, 0.4854], ["Nb", 0.8332, 0.0043, 0.7643], ["O", 0.3165, 0.5248, 0.6701], ["Nb", 0.5097, 0.9943, 0.5928], ["O", 0.6333, 0.0581, 0.5585], ["O", 0.8689, 0.3785, 0.4027], ["Nb", 0.6733, 0.4314, 0.8319], ["O", 0.4302, 0.2845, 0.7578], ["O", 0.3457, 0.3075, 0.8868], ["O", 0.5533, 0.0801, 0.7928], ["Nb", 0.0171, 0.5295, 0.4853], ["O", 0.5981, 0.7592, 0.8009], ["Nb", 0.2543, 0.2213, 0.5777], ["O", 0.0573, 0.7894, 0.815], ["O", 0.9807, 0.6211, 0.8816], ["Nb", 0.6895, 0.5921, 0.4623], ["O", 0.2271, 0.2259, 0.9542], ["Nb", 0.2593, 0.2477, 0.7545], ["O", 0.0613, 0.6728, 0.494], ["O", 0.791, 0.4167, 0.7918], ["O", 0.6312, 0.1619, 0.4867], ["Nb", 0.0847, 0.1037, 0.9306], ["O", 0.5686, 0.7102, 0.9667], ["O", 0.5307, 0.4957, 0.6208], ["Nb", 0.1606, 0.6658, 0.7777], ["O", 0.0096, 0.0213, 0.8327], ["Nb", 0.5265, 0.842, 0.6669], ["O", 0.9512, 0.221, 0.9042], ["Nb", 0.6238, 0.7539, 0.7504], ["O", 0.6164, 0.8964, 0.6254], ["B", 0.6566, 0.6597, 0.9436], ["O", 0.2527, 0.179, 0.5257], ["O", 0.6148, 0.63, 0.5025], ["Nb", 0.6547, 0.2092, 0.5375], ["Nb", 0.1385, 0.9585, 0.7924], ["O", 0.2039, 0.0878, 0.7649], ["Nb", 0.3558, 0.1475, 0.6623], ["O", 0.8399, 0.5286, 0.4767], ["O", 0.228, 0.2376, 0.4367], ["O", 0.4671, 0.66, 0.7425], ["O", 0.555, 0.0556, 0.4323], ["O", 0.0805, 0.2556, 0.5737], ["Nb", 0.0843, 0.6212, 0.9302], ["O", 0.7174, 0.6112, 0.7431], ["O", 0.8492, 0.9023, 0.9884], ["Nb", 0.43, 0.5029, 0.7559], ["O", 0.7833, 0.4497, 0.678], ["O", 0.8866, 0.8877, 0.4074], ["Nb", 0.7402, 0.4509, 0.7276], ["O", 0.9762, 0.4772, 0.54], ["O", 0.5359, 0.3251, 0.5442], ["O", 0.2849, 0.2451, 0.8122], ["O", 0.5777, 0.5067, 0.4287], ["O", 0.125, 0.5938, 0.9833], ["O", 0.7742, 0.0105, 0.8134], ["O", 0.4656, 0.1031, 0.8675], ["B", 0.2378, 0.4612, 0.692], ["O", 0.6627, 0.3051, 0.7377], ["O", 0.2522, 0.0064, 0.8322], ["O", 0.3223, 0.3655, 0.5835], ["O", 0.7923, 0.4243, 0.8745], ["O", 0.87, 0.3749, 0.9848], ["Nb", 0.9495, 0.3709, 0.8857], ["O", 0.2972, 0.5629, 0.7863], ["Nb", 0.9541, 0.3372, 0.783], ["O", 0.6487, 0.2599, 0.6024], ["O", 0.8105, 0.2705, 0.5458], ["O", 0.4046, 0.7347, 0.6553], ["O", 0.7013, 0.2159, 0.4276], ["O", 0.5343, 0.4769, 0.7067], ["Nb", 0.8857, 0.9879, 0.8645], ["O", 0.6514, 0.1064, 0.9882], ["O", 0.4831, 0.1141, 0.7058], ["O", 0.584, 0.5759, 0.8555], ["O", 0.0599, 0.4456, 0.9194], ["Nb", 0.3055, 0.1528, 0.8534], ["O", 0.9765, 0.9869, 0.9107], ["O", 0.1167, 0.6465, 0.7322], ["Nb", 0.5684, 0.1654, 0.7456], ["O", 0.424, 0.8991, 0.567], ["O", 0.4218, 0.9909, 0.6467], ["O", 0.4245, 0.1543, 0.5891], ["B", 0.6293, 0.1432, 0.448], ["O", 0.7711, 0.8497, 0.7527], ["O", 0.9298, 0.4052, 0.6184], ["Nb", 0.5083, 0.3354, 0.6003], ["O", 0.997, 0.9641, 0.7589], ["O", 0.1606, 0.4226, 0.4923], ["O", 0.2295, 0.8306, 0.7738], ["O", 0.5965, 0.8949, 0.8573], ["O", 0.6238, 0.2818, 0.8382], ["O", 0.0411, 0.52, 0.4297], ["Nb", 0.6606, 0.7244, 0.8544], ["O", 0.0079, 0.2303, 0.4918]]}, "structure_after_r2scan": {"lattice_angstrom": [[11.106, 0.0, 0.0], [0.0, 11.106, 0.0], [0.0, 0.0, 35.512]], "sites_fractional": [["Si", 0.9907, 0.9879, 0.3992], ["Ge", 0.2712, 0.2748, 0.389], ["Si", 0.9786, 0.4675, 0.3904], ["Ge", 0.2902, 0.7885, 0.3808], ["Si", 0.4928, 0.989, 0.3916], ["Ge", 0.7645, 0.2659, 0.3836], ["Si", 0.4966, 0.464, 0.3928], ["Ge", 0.7804, 0.7796, 0.3915], ["Si", 0.1224, 0.3752, 0.3511], ["Ge", 0.3861, 0.1292, 0.3528], ["Si", 0.1185, 0.8845, 0.3542], ["Ge", 0.3959, 0.6184, 0.3546], ["Si", 0.6218, 0.3746, 0.3477], ["Ge", 0.8922, 0.1199, 0.3539], ["Si", 0.6294, 0.8801, 0.3534], ["Ge", 0.8874, 0.6268, 0.3544], ["Si", 0.0058, 0.2483, 0.3125], ["Ge", 0.2511, 0.0054, 0.3139], ["Si", 0.0067, 0.751, 0.3135], ["Ge", 0.2494, 0.5051, 0.314], ["Si", 0.5032, 0.2484, 0.3109], ["Ge", 0.7521, 0.0052, 0.3136], ["Si", 0.5096, 0.7538, 0.3136], ["Ge", 0.7508, 0.5081, 0.3131], ["Si", 0.1223, 0.125, 0.2737], ["Ge", 0.3778, 0.375, 0.2737], ["Si", 0.1223, 0.625, 0.2737], ["Ge", 0.3778, 0.875, 0.2737], ["Si", 0.6223, 0.125, 0.2737], ["Ge", 0.8778, 0.375, 0.2737], ["Si", 0.6223, 0.625, 0.2737], ["Ge", 0.8778, 0.875, 0.2737], ["Si", 0.0027, 0.0, 0.2346], ["Ge", 0.2472, 0.25, 0.2346], ["Si", 0.0027, 0.5, 0.2346], ["Ge", 0.2472, 0.75, 0.2346], ["Si", 0.5027, 0.0, 0.2346], ["Ge", 0.7472, 0.25, 0.2346], ["Si", 0.5027, 0.5, 0.2346], ["Ge", 0.7472, 0.75, 0.2346], ["Si", 0.1223, 0.375, 0.1955], ["Ge", 0.3778, 0.125, 0.1955], ["Si", 0.1223, 0.875, 0.1955], ["Ge", 0.3778, 0.625, 0.1955], ["Si", 0.6223, 0.375, 0.1955], ["Ge", 0.8778, 0.125, 0.1955], ["Si", 0.6223, 0.875, 0.1955], ["Ge", 0.8778, 0.625, 0.1955], ["Si", 0.0027, 0.25, 0.1564], ["Ge", 0.2472, 0.0, 0.1564], ["Si", 0.0027, 0.75, 0.1564], ["Ge", 0.2472, 0.5, 0.1564], ["Si", 0.5027, 0.25, 0.1564], ["Ge", 0.7472, 0.0, 0.1564], ["Si", 0.5027, 0.75, 0.1564], ["Ge", 0.7472, 0.5, 0.1564], ["Si", 0.1223, 0.125, 0.1173], ["Ge", 0.3778, 0.375, 0.1173], ["Si", 0.1223, 0.625, 0.1173], ["Ge", 0.3778, 0.875, 0.1173], ["Si", 0.6223, 0.125, 0.1173], ["Ge", 0.8778, 0.375, 0.1173], ["Si", 0.6223, 0.625, 0.1173], ["Ge", 0.8778, 0.875, 0.1173], ["Si", 0.0063, 0.0013, 0.0783], ["Ge", 0.249, 0.2442, 0.076], ["Si", 0.0025, 0.5041, 0.0764], ["Ge", 0.2416, 0.7496, 0.0774], ["Si", 0.4979, 0.0024, 0.079], ["Ge", 0.7427, 0.2552, 0.0798], ["Si", 0.5002, 0.4985, 0.0766], ["Ge", 0.7471, 0.7453, 0.0786], ["Si", 0.1176, 0.3678, 0.0381], ["Ge", 0.3842, 0.1207, 0.0343], ["Si", 0.1098, 0.8687, 0.0362], ["Ge", 0.3761, 0.6281, 0.0383], ["Si", 0.6185, 0.369, 0.0365], ["Ge", 0.881, 0.1354, 0.0439], ["Si", 0.6127, 0.8691, 0.0433], ["Ge", 0.8792, 0.6352, 0.0355], ["Si", 0.9615, 0.2793, 0.0011], ["Ge", 0.2692, 0.9618, 0.0006], ["Si", 0.9507, 0.7951, 0.9936], ["Ge", 0.2382, 0.5035, 0.002], ["Si", 0.5493, 0.2053, 0.9973], ["Ge", 0.7483, 0.9995, 0.0132], ["Si", 0.4842, 0.7687, 0.0006], ["Ge", 0.7569, 0.4914, 0.9999], ["O", 0.0532, 0.0465, 0.4347], ["O", 0.2292, 0.1754, 0.6993], ["O", 0.3831, 0.3824, 0.4046], ["Nb", 0.9205, 0.3761, 0.6734], ["O", 0.6936, 0.0602, 0.8818], ["O", 0.9225, 0.2246, 0.6785], ["O", 0.5587, 0.8448, 0.7085], ["O", 0.0787, 0.3286, 0.76], ["Nb", 0.3526, 0.3153, 0.9366], ["O", 0.1469, 0.1628, 0.887], ["O", 0.8711, 0.4195, 0.7291], ["O", 0.5897, 0.6514, 0.6576], ["Nb", 0.9108, 0.7026, 0.8393], ["O", 0.9841, 0.7447, 0.9525], ["O", 0.5133, 0.458, 0.78], ["O", 0.3988, 0.2344, 0.6411], ["O", 0.8468, 0.8545, 0.8624], ["O", 0.7119, 0.5526, 0.9544], ["O", 0.2589, 0.4184, 0.7235], ["O", 0.1912, 0.989, 0.9564], ["O", 0.7413, 0.6606, 0.8306], ["O", 0.9758, 0.5953, 0.8012], ["O", 0.3867, 0.8922, 0.4039], ["O", 0.5004, 0.255, 0.9569], ["O", 0.0018, 0.1946, 0.9659], ["Nb", 0.5784, 0.0361, 0.8432], ["O", 0.6984, 0.0633, 0.7313], ["Nb", 0.9157, 0.3176, 0.5711], ["O", 0.3823, 0.8586, 0.9834], ["O", 0.9636, 0.3643, 0.8299], ["O", 0.0887, 0.422, 0.6803], ["Nb", 0.4509, 0.5437, 0.6553], ["O", 0.6302, 0.6788, 0.9059], ["O", 0.1856, 0.6328, 0.9058], ["O", 0.7238, 0.7286, 0.435], ["O", 0.8698, 0.1905, 0.7724], ["O", 0.1995, 0.0943, 0.6225], ["O", 0.3276, 0.462, 0.9614], ["Nb", 0.1067, 0.1904, 0.4721], ["Nb", 0.8031, 0.0101, 0.7676], ["O", 0.2855, 0.4924, 0.6629], ["Nb", 0.4797, 0.958, 0.5845], ["O", 0.5991, 0.0186, 0.5481], ["O", 0.8638, 0.3818, 0.4], ["Nb", 0.6242, 0.4089, 0.8249], ["O", 0.3951, 0.2416, 0.7538], ["O", 0.3384, 0.3069, 0.8853], ["O", 0.5284, 0.0452, 0.7881], ["Nb", 0.0207, 0.4806, 0.4834], ["O", 0.5324, 0.7264, 0.7996], ["Nb", 0.2076, 0.1624, 0.5703], ["O", 0.0397, 0.801, 0.8203], ["O", 0.9425, 0.6255, 0.8823], ["Nb", 0.6968, 0.5816, 0.4619], ["O", 0.2364, 0.2215, 0.9543], ["Nb", 0.2236, 0.2356, 0.7501], ["O", 0.0831, 0.611, 0.4987], ["O", 0.7462, 0.4145, 0.7863], ["O", 0.6243, 0.1523, 0.4833], ["Nb", 0.0914, 0.0988, 0.9323], ["O", 0.5643, 0.7031, 0.9688], ["O", 0.4843, 0.4503, 0.6117], ["Nb", 0.1213, 0.6718, 0.7781], ["O", 0.9809, 0.036, 0.8316], ["Nb", 0.5131, 0.8055, 0.6584], ["O", 0.8889, 0.2047, 0.8866], ["Nb", 0.6006, 0.7481, 0.7524], ["O", 0.5949, 0.8679, 0.617], ["B", 0.6366, 0.6443, 0.9429], ["O", 0.1771, 0.1229, 0.5197], ["O", 0.6253, 0.6144, 0.5031], ["Nb", 0.6265, 0.1785, 0.5359], ["Nb", 0.1039, 0.9584, 0.7955], ["O", 0.1619, 0.0882, 0.7639], ["Nb", 0.3205, 0.1041, 0.6595], ["O", 0.8423, 0.5082, 0.4745], ["O", 0.2214, 0.2118, 0.4305], ["O", 0.4304, 0.6636, 0.7354], ["O", 0.5533, 0.0509, 0.4285], ["O", 0.0364, 0.2056, 0.5775], ["Nb", 0.0558, 0.5985, 0.929], ["O", 0.6784, 0.609, 0.7378], ["O", 0.8483, 0.8989, 0.9873], ["Nb", 0.3867, 0.5167, 0.7514], ["O", 0.7381, 0.425, 0.6764], ["O", 0.8854, 0.8904, 0.408], ["Nb", 0.6846, 0.4354, 0.7249], ["O", 0.9667, 0.426, 0.5383], ["O", 0.4982, 0.2922, 0.537], ["O", 0.2518, 0.2541, 0.8095], ["O", 0.5796, 0.5046, 0.4274], ["O", 0.1104, 0.5652, 0.9795], ["O", 0.7494, 0.0386, 0.8173], ["O", 0.4315, 0.0943, 0.8625], ["B", 0.2061, 0.446, 0.6883], ["O", 0.624, 0.2818, 0.733], ["O", 0.2207, 0.0175, 0.831], ["O", 0.274, 0.311, 0.5752], ["O", 0.7443, 0.4179, 0.866], ["O", 0.8639, 0.3763, 0.9856], ["Nb", 0.9003, 0.3636, 0.8783], ["O", 0.2617, 0.569, 0.7846], ["Nb", 0.9202, 0.3414, 0.7771], ["O", 0.5906, 0.2051, 0.5948], ["O", 0.7789, 0.2418, 0.5483], ["O", 0.378, 0.7044, 0.6506], ["O", 0.6932, 0.2174, 0.4254], ["O", 0.5007, 0.4683, 0.7014], ["Nb", 0.8637, 0.0206, 0.8684], ["O", 0.651, 0.1047, 0.9874], ["O", 0.4479, 0.0726, 0.7036], ["O", 0.5303, 0.541, 0.8502], ["O", 0.0031, 0.4303, 0.9152], ["Nb", 0.2786, 0.1667, 0.8512], ["O", 0.971, 0.0011, 0.9126], ["O", 0.0823, 0.6504, 0.7322], ["Nb", 0.5316, 0.1353, 0.7425], ["O", 0.4007, 0.8481, 0.5628], ["O", 0.4021, 0.957, 0.6405], ["O", 0.3782, 0.1046, 0.5749], ["B", 0.6241, 0.1397, 0.4448], ["O", 0.7306, 0.8472, 0.7668], ["O", 0.8987, 0.3912, 0.6182], ["Nb", 0.4539, 0.2947, 0.59], ["O", 0.9599, 0.9575, 0.76], ["O", 0.1438, 0.3559, 0.4847], ["O", 0.1925, 0.8344, 0.7724], ["O", 0.5598, 0.8733, 0.854], ["O", 0.5846, 0.2563, 0.83], ["O", 0.045, 0.5091, 0.4279], ["Nb", 0.5951, 0.6963, 0.8523], ["O", 0.9549, 0.2259, 0.4768]]}, "definitions": "The barrier for holes is the channel's valence edge less the insulator's, and that for electrons is the insulator's conduction edge less the channel's. By our own rule, the glass's valence edge passes over one filled level for every 20 anions, which in oxides usually puts it 0.2 to 0.7 eV under the highest, and with nitrogen can put it further. Its conduction edge passes over up to as many empty levels that are spread over fewer than ten atoms.", "notes_on_the_results": {"why_null": "Most of this design's stacks have no gap, so charge can cross their interfaces and pin the line-up. The mean barriers are left null, as are those of each stack with no gap."}, "run_times": ["r²SCAN and HSE06 on the channel's crystal in our DFT code (8 atoms): 40 s on 16 vCPUs (AMD EPYC).", "melt, quench and vibrations of the glass with PET-MAD, 6 runs (102 atoms): 2,247 to 5,126 s each on 4 vCPUs (AMD EPYC).", "r²SCAN relaxation of the glass in our DFT code, 6 runs (102 atoms): 232 to 1,225 s each on 16 vCPUs (AMD EPYC, Intel Xeon).", "levels of the glass in our DFT code, once with HSE06 and twice with dielectric-dependent PBE0, 6 runs (102 atoms): 323 to 608 s each on 16 vCPUs (AMD EPYC, Intel Xeon).", "melt and quench of the insulator on the channel with PET-MAD, 10 runs (220 atoms): 597 to 1,780 s each on 16 vCPUs (AMD EPYC, Intel Xeon).", "r²SCAN relaxation of the stack in our DFT code, 10 runs (220 atoms): 299 to 1,077 s each on 16 vCPUs (AMD EPYC, Intel Xeon)."]}